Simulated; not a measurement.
{"material": "amorphous Al₀.₈Si₀.₂O₀.₆₄N₀.₆₄ on InGaAs₂", "family": "amorphous insulators on silicon, germanium and other cubic channels", "design": {"channel": "InGaAs2", "host": "Al", "guest": "Si", "share": 0.2, "nitrogen": 0.5}, "what": "one cell of amorphous Al₀.₈Si₀.₂O₀.₆₄N₀.₆₄", "formula": "Al48N38O39Si12", "method": "Quenched from the melt with the learned potential PET-MAD, which also gave the vibrations, and relaxed with its cell in r²SCAN (our DFT code). The gap with vibrations is from one snapshot, so its difference from the gap at rest is noisy. A gap is at Γ. It passes over one filled level for every 20 anions, and up to as many empty ones that are spread over fewer than ten atoms. Our DFT code is version 0.2.0, and VASP is version 6.6.1, in our patched build r10. PET-MAD gives forces in two ways, as the gradient of its energy and by a quicker direct prediction, which needn't agree with it. This cell was quenched with the gradient, and the glasses in the method's own check against measurements with the direct forces. The optical permittivity is from r²SCAN in VASP.", "check_against_measurements": {"summary": "This method failed its check, against internal photoemission from one group on 12 channels and photoemission from seven groups on silicon. Between channels, a change in the insulator's conduction edge over the channel's valence edge was 0.68 eV off (root mean square), where 0.5 was allowed and predicting no change gives 0.70. A change of insulator was 0.69 eV off for electrons, against 0.64, and 0.87 for holes, against 0.92. Without silica, both were about twice as far off as predicting no change. Against internal photoemission, the conduction edges of insulators other than silica lay 0.5 eV too low on silicon, on average, and 0.5 eV too high on germanium. Barriers for holes were 0.7 eV too high on average, and Al₂O₃'s and HfO₂'s on silicon 0.9 to 2.3 eV too high. Nine of the alloy channels weren't compared, SiGe among them. The channel's gap, which the barrier for electrons subtracts, is unchecked, as are the density, the permittivity and the bonds.", "properties": {}}, "caveats": ["By our own rule, a cell is partly crystallised if its cations' strongest Bragg peak is over half a perfect crystal's. Glassy ones have 0.15 to 0.4 of it, and some lie between.", "The hybrid's gaps of these glasses can miss those of real films by about 2 eV either way. Silica's is 9.9 eV against a measured 8.9 (Afanas'ev and Stesmans, 2000)."], "quench_ps": 13.8, "partly_crystallised": false, "density_g_cm3": 2.79, "optical_permittivity_zz": 3.295, "gap_ev": {"r2scan": 2.841, "hse06": 3.715, "dielectric_dependent_pbe0": 4.912, "dielectric_dependent_pbe0_with_vibrations": 4.515}, "cations": {"Al": {"anions_around": 4.146, "median_bond_angstrom": 1.845}, "Si": {"anions_around": 3.833, "median_bond_angstrom": 1.68}}, "largest_force_left_ev_angstrom": 0.074, "structure_from_learned_potential": {"lattice_angstrom": [[11.852, 0.0, 0.0], [0.0, 11.852, 0.0], [0.0, 0.0, 11.852]], "sites_fractional": [["O", 0.344, 0.0848, 0.8484], ["Si", 0.9612, 0.7057, 0.2622], ["N", 0.305, 0.5175, 0.6897], ["Al", 0.2266, 0.4978, 0.0388], ["N", 0.8814, 0.8496, 0.9622], ["N", 0.3195, 0.3138, 0.7465], ["O", 0.442, 0.0011, 0.2899], ["O", 0.9303, 0.7366, 0.3956], ["N", 0.7645, 0.4508, 0.6705], ["N", 0.951, 0.2962, 0.5782], ["Si", 0.293, 0.3959, 0.6175], ["N", 0.3844, 0.3402, 0.5257], ["Si", 0.7882, 0.9658, 0.6472], ["Al", 0.8196, 0.3918, 0.5479], ["Al", 0.1329, 0.8367, 0.6928], ["Al", 0.3888, 0.3157, 0.0975], ["N", 0.5831, 0.1172, 0.4352], ["Al", 0.6357, 0.1522, 0.5727], ["N", 0.9457, 0.0415, 0.8378], ["Al", 0.8999, 0.4441, 0.2933], ["O", 0.2592, 0.9175, 0.6841], ["Al", 0.0674, 0.3398, 0.4748], ["Al", 0.1422, 0.0732, 0.145], ["O", 0.7541, 0.2851, 0.0109], ["Al", 0.0395, 0.5092, 0.9101], ["Al", 0.5326, 0.7684, 0.806], ["Al", 0.9842, 0.7305, 0.5318], ["N", 0.6168, 0.7883, 0.9316], ["Al", 0.4238, 0.2426, 0.642], ["O", 0.5621, 0.5063, 0.5735], ["Al", 0.6671, 0.2256, 0.372], ["Al", 0.5846, 0.7529, 0.2959], ["O", 0.1495, 0.2285, 0.4216], ["O", 0.8842, 0.0675, 0.6108], ["O", 0.4008, 0.1674, 0.08], ["N", 0.1404, 0.2233, 0.1681], ["Al", 0.0556, 0.3377, 0.6956], ["N", 0.1468, 0.7687, 0.0501], ["Si", 0.7436, 0.873, 0.4036], ["Si", 0.5837, 0.8639, 0.0532], ["N", 0.1878, 0.6965, 0.7219], ["N", 0.6695, 0.0448, 0.6841], ["Al", 0.8178, 0.6286, 0.4127], ["O", 0.3212, 0.3874, 0.9858], ["N", 0.1536, 0.3979, 0.5894], ["N", 0.0333, 0.4365, 0.3662], ["N", 0.3328, 0.3671, 0.244], ["O", 0.4809, 0.9046, 0.7567], ["O", 0.0596, 0.8437, 0.8226], ["O", 0.8746, 0.5903, 0.2636], ["Al", 0.2178, 0.2598, 0.2875], ["Al", 0.9413, 0.0328, 0.2917], ["N", 0.2621, 0.9701, 0.1577], ["O", 0.3403, 0.1881, 0.3521], ["Al", 0.459, 0.1011, 0.9542], ["Al", 0.6205, 0.4092, 0.6861], ["Al", 0.2064, 0.7102, 0.1847], ["O", 0.6363, 0.4281, 0.8488], ["Al", 0.3578, 0.681, 0.4107], ["Al", 0.299, 0.445, 0.8384], ["Al", 0.8295, 0.2117, 0.1349], ["O", 0.7803, 0.6504, 0.8091], ["O", 0.0846, 0.996, 0.2721], ["N", 0.8095, 0.2293, 0.7974], ["Si", 0.3042, 0.5047, 0.2621], ["O", 0.7491, 0.2429, 0.5019], ["N", 0.9642, 0.229, 0.9881], ["N", 0.7063, 0.2382, 0.227], ["Al", 0.2056, 0.9094, 0.0197], ["Al", 0.2608, 0.1447, 0.4711], ["O", 0.9216, 0.1545, 0.3686], ["N", 0.6073, 0.7441, 0.6646], ["O", 0.8395, 0.9417, 0.3435], ["Al", 0.249, 0.1721, 0.756], ["Al", 0.2295, 0.9301, 0.3066], ["O", 0.9093, 0.3367, 0.1836], ["Al", 0.0375, 0.3116, 0.1029], ["Al", 0.6644, 0.1718, 0.7829], ["N", 0.3188, 0.125, 0.615], ["N", 0.2055, 0.5549, 0.9015], ["O", 0.276, 0.8492, 0.9005], ["O", 0.8826, 0.4326, 0.9011], ["O", 0.0847, 0.4387, 0.0426], ["O", 0.8483, 0.668, 0.5663], ["Si", 0.8569, 0.2932, 0.915], ["Al", 0.17, 0.7119, 0.8939], ["N", 0.9223, 0.7994, 0.1678], ["Al", 0.9907, 0.7572, 0.0348], ["N", 0.2767, 0.5506, 0.3906], ["Al", 0.7643, 0.7291, 0.6719], ["Al", 0.841, 0.9164, 0.1044], ["N", 0.7324, 0.8912, 0.5418], ["Al", 0.6056, 0.4932, 0.4247], ["Al", 0.333, 0.9729, 0.5674], ["Si", 0.0364, 0.1199, 0.9162], ["O", 0.0802, 0.6152, 0.5319], ["Al", 0.9298, 0.1494, 0.7335], ["N", 0.5211, 0.6459, 0.3974], ["O", 0.6975, 0.9238, 0.101], ["Al", 0.3461, 0.9372, 0.8084], ["Al", 0.5298, 0.6565, 0.5619], ["O", 0.7247, 0.7375, 0.3613], ["Al", 0.1173, 0.5644, 0.3904], ["Al", 0.1356, 0.5528, 0.6613], ["Al", 0.4147, 0.3163, 0.3793], ["O", 0.6159, 0.8999, 0.3483], ["N", 0.5389, 0.3641, 0.091], ["N", 0.5627, 0.3593, 0.3446], ["O", 0.8811, 0.0638, 0.1528], ["N", 0.4855, 0.9688, 0.0273], ["Al", 0.8888, 0.1746, 0.504], ["N", 0.0865, 0.2021, 0.7799], ["Si", 0.9352, 0.9027, 0.84], ["O", 0.4147, 0.6826, 0.7923], ["Al", 0.7784, 0.5001, 0.8104], ["N", 0.8279, 0.8631, 0.744], ["O", 0.0386, 0.8507, 0.5852], ["O", 0.3786, 0.6946, 0.5681], ["O", 0.2466, 0.9947, 0.4436], ["Si", 0.6061, 0.3327, 0.2073], ["N", 0.0932, 0.6621, 0.2729], ["Al", 0.4056, 0.0208, 0.1497], ["N", 0.5758, 0.2563, 0.6724], ["O", 0.0005, 0.6471, 0.9342], ["N", 0.4702, 0.9301, 0.5175], ["Al", 0.5751, 0.9033, 0.6288], ["O", 0.5457, 0.7771, 0.1585], ["O", 0.5708, 0.1931, 0.9025], ["Al", 0.6161, 0.3286, 0.962], ["Si", 0.5206, 0.9937, 0.3991], ["O", 0.2875, 0.7856, 0.3174], ["N", 0.7709, 0.4746, 0.4171], ["Al", 0.7623, 0.7765, 0.8934], ["Si", 0.3237, 0.658, 0.6958], ["N", 0.1192, 0.0394, 0.9953], ["N", 0.2905, 0.582, 0.1492], ["O", 0.0436, 0.4739, 0.7597]]}, "structure_after_r2scan": {"lattice_angstrom": [[12.034, 0.149, -0.109], [0.149, 11.695, -0.028], [-0.109, -0.028, 11.794]], "sites_fractional": [["O", 0.3465, 0.0856, 0.8526], ["Si", 0.9581, 0.7062, 0.2623], ["N", 0.3033, 0.5186, 0.69], ["Al", 0.2191, 0.4989, 0.0375], ["N", 0.8835, 0.8596, 0.9614], ["N", 0.3227, 0.3148, 0.7489], ["O", 0.4417, 0.996, 0.289], ["O", 0.9283, 0.7385, 0.3967], ["N", 0.7619, 0.4481, 0.6682], ["N", 0.9517, 0.2879, 0.5838], ["Si", 0.2909, 0.3946, 0.6181], ["N", 0.3812, 0.3379, 0.5263], ["Si", 0.7876, 0.963, 0.6465], ["Al", 0.8199, 0.3907, 0.5466], ["Al", 0.1339, 0.8422, 0.6933], ["Al", 0.3904, 0.3192, 0.0963], ["N", 0.5828, 0.1188, 0.4323], ["Al", 0.636, 0.1518, 0.5713], ["N", 0.9627, 0.0402, 0.8221], ["Al", 0.8982, 0.4434, 0.2933], ["O", 0.2594, 0.921, 0.6882], ["Al", 0.0661, 0.3355, 0.4785], ["Al", 0.1401, 0.0737, 0.145], ["O", 0.7539, 0.2849, 0.0102], ["Al", 0.0306, 0.514, 0.9124], ["Al", 0.5382, 0.7648, 0.806], ["Al", 0.9828, 0.733, 0.5341], ["N", 0.6261, 0.7879, 0.9301], ["Al", 0.4253, 0.2423, 0.6454], ["O", 0.5615, 0.506, 0.57], ["Al", 0.6662, 0.2254, 0.3703], ["Al", 0.5851, 0.7529, 0.296], ["O", 0.1549, 0.2309, 0.4207], ["O", 0.8772, 0.0643, 0.6069], ["O", 0.4044, 0.1687, 0.0818], ["N", 0.1399, 0.2248, 0.169], ["Al", 0.0566, 0.3405, 0.7008], ["N", 0.1429, 0.7687, 0.0469], ["Si", 0.7441, 0.8717, 0.4033], ["Si", 0.588, 0.8629, 0.0514], ["N", 0.1956, 0.7025, 0.7213], ["N", 0.6677, 0.0406, 0.6832], ["Al", 0.8206, 0.6267, 0.4127], ["O", 0.319, 0.3917, 0.985], ["N", 0.1518, 0.3962, 0.5942], ["N", 0.0253, 0.4395, 0.3763], ["N", 0.3341, 0.3655, 0.2431], ["O", 0.4807, 0.9035, 0.7584], ["O", 0.0595, 0.8319, 0.8239], ["O", 0.873, 0.5915, 0.2628], ["Al", 0.2219, 0.258, 0.2865], ["Al", 0.942, 0.0274, 0.2912], ["N", 0.2625, 0.9707, 0.159], ["O", 0.3432, 0.1858, 0.3532], ["Al", 0.4623, 0.1016, 0.9559], ["Al", 0.6207, 0.4093, 0.6843], ["Al", 0.1982, 0.7103, 0.186], ["O", 0.6364, 0.429, 0.8463], ["Al", 0.356, 0.6793, 0.4086], ["Al", 0.2952, 0.4477, 0.8388], ["Al", 0.8291, 0.2134, 0.1357], ["O", 0.7804, 0.6505, 0.804], ["O", 0.0853, 0.9931, 0.2711], ["N", 0.8062, 0.2213, 0.7977], ["Si", 0.3001, 0.5035, 0.2622], ["O", 0.749, 0.2409, 0.5001], ["N", 0.9631, 0.2248, 0.9859], ["N", 0.7079, 0.2411, 0.2263], ["Al", 0.2053, 0.9091, 0.0222], ["Al", 0.2668, 0.148, 0.4741], ["O", 0.9287, 0.1536, 0.3679], ["N", 0.6084, 0.744, 0.6631], ["O", 0.8347, 0.9479, 0.348], ["Al", 0.2531, 0.1742, 0.7592], ["Al", 0.2299, 0.9319, 0.3079], ["O", 0.9091, 0.3379, 0.1815], ["Al", 0.035, 0.3105, 0.1002], ["Al", 0.6633, 0.1685, 0.7833], ["N", 0.3226, 0.125, 0.6192], ["N", 0.1949, 0.5596, 0.9003], ["O", 0.2789, 0.8483, 0.9043], ["O", 0.8797, 0.4273, 0.897], ["O", 0.0839, 0.4358, 0.0394], ["O", 0.8527, 0.6641, 0.5664], ["Si", 0.8544, 0.2888, 0.9141], ["Al", 0.1825, 0.7208, 0.8909], ["N", 0.922, 0.8057, 0.1706], ["Al", 0.988, 0.7584, 0.0371], ["N", 0.2742, 0.5486, 0.3917], ["Al", 0.7648, 0.7297, 0.6671], ["Al", 0.8385, 0.9205, 0.1026], ["N", 0.7347, 0.8825, 0.543], ["Al", 0.6067, 0.4949, 0.4222], ["Al", 0.3356, 0.9718, 0.5714], ["Si", 0.0431, 0.1221, 0.9092], ["O", 0.0839, 0.6199, 0.5346], ["Al", 0.9276, 0.1535, 0.7252], ["N", 0.5184, 0.6475, 0.3948], ["O", 0.6969, 0.9282, 0.1006], ["Al", 0.3493, 0.9362, 0.8135], ["Al", 0.5293, 0.6586, 0.5603], ["O", 0.7241, 0.7347, 0.3605], ["Al", 0.1147, 0.564, 0.3933], ["Al", 0.1376, 0.5564, 0.6657], ["Al", 0.4164, 0.3147, 0.3804], ["O", 0.6166, 0.9003, 0.3489], ["N", 0.5379, 0.3675, 0.0879], ["N", 0.5606, 0.3603, 0.3427], ["O", 0.88, 0.0649, 0.1532], ["N", 0.4843, 0.9649, 0.0259], ["Al", 0.8869, 0.1704, 0.5005], ["N", 0.0941, 0.2075, 0.7857], ["Si", 0.9391, 0.9028, 0.8383], ["O", 0.421, 0.6802, 0.7896], ["Al", 0.7773, 0.4997, 0.8083], ["N", 0.831, 0.8616, 0.7442], ["O", 0.0367, 0.8551, 0.587], ["O", 0.3792, 0.6954, 0.566], ["O", 0.2496, 0.9957, 0.4458], ["Si", 0.6049, 0.3346, 0.2055], ["N", 0.0886, 0.6591, 0.2719], ["Al", 0.4044, 0.0186, 0.1486], ["N", 0.5762, 0.2561, 0.6719], ["O", 0.9654, 0.6359, 0.9589], ["N", 0.4723, 0.9331, 0.5185], ["Al", 0.5755, 0.9044, 0.6317], ["O", 0.5537, 0.7739, 0.1554], ["O", 0.5718, 0.1914, 0.903], ["Al", 0.6166, 0.3302, 0.9602], ["Si", 0.5204, 0.9944, 0.399], ["O", 0.2815, 0.7835, 0.3169], ["N", 0.7695, 0.4734, 0.4138], ["Al", 0.7705, 0.7769, 0.8915], ["Si", 0.3273, 0.6592, 0.6935], ["N", 0.1215, 0.0398, 0.9941], ["N", 0.2844, 0.5818, 0.1493], ["O", 0.0388, 0.4817, 0.7594]]}, "run_times": ["r²SCAN and HSE06 on the channel's crystal in our DFT code (8 atoms): 279 s on 16 vCPUs (AMD EPYC).", "melt and quench of the insulator on the channel with PET-MAD, 10 runs (280 atoms): 693 to 2,501 s each on 16 vCPUs (AMD EPYC, Intel Xeon).", "r²SCAN relaxation of the stack in our DFT code, 10 runs (280 atoms): 294 to 865 s each on 16 vCPUs (AMD EPYC, Intel Xeon).", "melt, quench and vibrations of the glass with PET-MAD, on its energy's gradient, 6 runs (137 atoms): 5,158 to 5,510 s each on 4 vCPUs (AMD EPYC).", "r²SCAN relaxation of the glass in our DFT code, 6 runs (137 atoms): 93 to 279 s each on 16 vCPUs (AMD EPYC, Intel Xeon).", "levels of the glass in our DFT code, once with HSE06 and twice with dielectric-dependent PBE0, 6 runs (137 atoms): 135 to 282 s each on 16 vCPUs (AMD EPYC, Intel Xeon)."]}